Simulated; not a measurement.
{"series": "the passivants of one O vacancy (at O131, a vacancy of O) in a stack of monoclinic HfO₂(001) on amorphous SiO₂, by the passivant", "what_changes": "the passivant", "about": "These values are gathered from the members' own records, and the series may have further members that aren't given here. A pair of members is compared in the methods that have both. The methods disagree on it if two put it in opposite orders, each by more than any stated margin, and it's otherwise too close to tell if one is within that margin. Signs are counted likewise. A percentage is null where the mean size is within the margin. Agreement between methods doesn't show that they're right.", "quantities": [{"quantity": "the binding energy against the free atoms or radicals, in eV, with the Fermi level at mid-gap in monoclinic HfO₂", "methods_and_checks": ["Plane-wave PAW DFT, with waves that fade out about a cutoff of 510 eV and end at 561, the one k-point (¼, ¼, ¼) and 0.01 eV of Gaussian smearing. The meta-GGA r²SCAN and the screened hybrid HSE06 each relaxed all the atoms, at a fixed lattice. The learned potential PET-MAD proposed the forms. Each defect is in its lowest held charge, and a group such as OH is whole unless a note says otherwise. A layer's band edges are calculated apart, in the same functional on a k-mesh, and lined up by the potential at its inner atoms. They are the bulk material's, and lack a thin layer's confinement, though a monolayer's are those of the lone sheet. A crystal's have r²SCAN's shift from spin–orbit coupling, which nothing else has, and a glass's lie in the tails of its bands. Against 10 measured activation energies of H₂'s reaction with dangling bonds and of the H's loss, with zero-point terms, HSE06 was 0.35 eV off on average (16% of their size). That missed our marks, but beat predicting no change between like cases. The others' mean misses were: HISS 0.36 eV (17%), r²SCAN 0.39 eV (18%). At the Si and Ge of a channel, its barriers counted from H₂ in the gas were on average 0.33 eV too low (21%), and its energies to free an H atom 0.48 eV too high (18%). Some of the measured barriers count from H₂ dissolved in the oxide, which could move that first error by 0.1 eV (6%) either way. Those are all in Si, SiGe, SiC or SiO₂, and no other material's, passivant's or step's energy was checked. r²SCAN's anharmonic X–H stretches were on average 2.6% from 12 measured ones, some of them on free surfaces. That failed our check, as it did no better between like cases than predicting no change. Against 10 measured levels of dangling bonds at Si and SiC under SiO₂, HSE06 was 0.58 eV off on average (28% of the gap). That failed our check, as it did no better between like cases than predicting no change. On Si its +1/0 levels were on average 0.31 eV too low (28%), and its 0/−1 levels 0.13 eV too high (12%). On SiC those of a C adatom over a second-layer C, which may not be the measured centre, were 2.01 eV too high (62%). Against 46 measured levels of main-group defects in bulk crystals, placed in the middle of such stacks' channels, HSE06 gave a value for 43, and was 0.13 eV off on average (7% of the gap). That missed our marks, but beat predicting no change between like cases. Against 24 measured levels of transition metals placed likewise, HSE06 was 0.18 eV off on average (13% of the gap). That passed our check. Against 9 measured levels in insulators, which are less surely assigned, HSE06 gave a value for 7, and was 0.54 eV off on average (8% of the insulator's calculated gap), mostly too low. That missed our marks, but beat predicting no change between like cases. Against 36 measured valence offsets at insulators, HSE06 was 0.73 eV off on average (36% of their size), mostly too low. That missed our marks, but beat predicting no change between like cases. HSE06's isotropic hyperfine couplings were a median of 22% from 9 measured ones. That missed our marks, but beat predicting no change between like cases. For monoclinic HfO₂(001) on amorphous SiO₂, the HSE06 barrier for holes from monoclinic HfO₂ into amorphous SiO₂, as a mean over its interfaces, is 0.44 eV (43%) under the median of 2 laboratories' measurements."], "members": [{"member": "2 F", "note": "At mid-gap HSE06 has the charge +2 when bare, and 0 with the passivant. Bare: In HSE06 the search found a lower electronic state for charge −2, whose energy is given without a relaxation of its own. Bare: In r²SCAN the search found a lower electronic state for charge −2, whose energy is given without a relaxation of its own. ", "HSE06": 10.54, "HISS": 10.56, "r²SCAN": 11.58}, {"member": "2 H", "note": "At mid-gap HSE06 has the charge +2 when bare, and +2 with the passivant. In HSE06's charge +4 the passivant has left the vacancy's neighbours, and bonds only to O143 and O207. That charge's energies and levels are those of the open vacancy with the passivant beside it. In HSE06's charge +3 the passivant has left the vacancy's neighbours, and bonds only to O143 and O207. That charge's energies and levels are those of the open vacancy with the passivant beside it. Bare: In HSE06 the search found a lower electronic state for charge −2, whose energy is given without a relaxation of its own. Bare: In r²SCAN the search found a lower electronic state for charge −2, whose energy is given without a relaxation of its own. With the passivant: In r²SCAN charge +4 lies 0.37 eV lower, by its relaxation alone, once the defect has moved to a site nearby, which isn't counted here.", "HSE06": 5.88, "HISS": 6.06, "r²SCAN": 6.0}, {"member": "F", "note": "At mid-gap HSE06 has the charge +2 when bare, and +1 with the passivant. Bare: In HSE06 the search found a lower electronic state for charge −2, whose energy is given without a relaxation of its own. Bare: In r²SCAN the search found a lower electronic state for charge −2, whose energy is given without a relaxation of its own. With the passivant: In HSE06 these atoms have left their sites in the clean stack, by up to 1.9 Å: in charge −1, F268. The energies and levels of such a charge include that rearrangement.", "HSE06": 6.33, "HISS": 6.36, "r²SCAN": 6.83}, {"member": "H", "note": "At mid-gap HSE06 has the charge +2 when bare, and +3 with the passivant. In HSE06's charge +3 the passivant has left the vacancy's neighbours, and bonds only to O143. The vacancy has itself moved or spread, so that charge's energies and levels include a rearrangement. In HSE06's charge +2 the passivant has left the vacancy's neighbours, and bonds only to O143. The vacancy has itself moved or spread, so that charge's energies and levels include a rearrangement. This site's other passivants may count from the higher form, so their energies needn't compare with these. Bare: In HSE06 the search found a lower electronic state for charge −2, whose energy is given without a relaxation of its own. Bare: In r²SCAN the search found a lower electronic state for charge −2, whose energy is given without a relaxation of its own. Bare: In HSE06's charge +2 and +1 the form given has rebonded, so that the defect left the site at which it was made, or spread into the glass. A level to a charge that stayed includes that rearrangement, which needn't be undone when the carrier returns. With the passivant: In HSE06 these atoms have left their sites in the clean stack, by up to 2.1 Å: in charge +3 and +2, O143; in charge −1, H268. The energies and levels of such a charge include that rearrangement. With the passivant: In charge +3 the atoms ended in different forms in HSE06 and r²SCAN, so part of their difference is one of structure. "}, {"member": "N", "note": "At mid-gap HSE06 has the charge +2 when bare, and −1 with the passivant. In HSE06's charge +4 the passivant has left the vacancy's neighbours, and bonds only to O143. That charge's energies and levels are those of the open vacancy with the passivant beside it. Bare: In HSE06 the search found a lower electronic state for charge −2, whose energy is given without a relaxation of its own. Bare: In r²SCAN the search found a lower electronic state for charge −2, whose energy is given without a relaxation of its own. With the passivant: In HSE06 these atoms have left their sites in the clean stack, by up to 3.0 Å: in charge +5, O203; in charge +2, O143 and O234. The energies and levels of such a charge include that rearrangement. ", "HSE06": 3.82, "HISS": 3.06, "r²SCAN": 4.69}]}, {"quantity": "the energy that passivation takes up, in eV, with atoms exchanged with their elements and the Fermi level at mid-gap in monoclinic HfO₂", "methods_and_checks": ["Plane-wave PAW DFT, with waves that fade out about a cutoff of 510 eV and end at 561, the one k-point (¼, ¼, ¼) and 0.01 eV of Gaussian smearing. The meta-GGA r²SCAN and the screened hybrid HSE06 each relaxed all the atoms, at a fixed lattice. The learned potential PET-MAD proposed the forms. Each defect is in its lowest held charge, and a group such as OH is whole unless a note says otherwise. A layer's band edges are calculated apart, in the same functional on a k-mesh, and lined up by the potential at its inner atoms. They are the bulk material's, and lack a thin layer's confinement, though a monolayer's are those of the lone sheet. A crystal's have r²SCAN's shift from spin–orbit coupling, which nothing else has, and a glass's lie in the tails of its bands. Against 10 measured activation energies of H₂'s reaction with dangling bonds and of the H's loss, with zero-point terms, HSE06 was 0.35 eV off on average (16% of their size). That missed our marks, but beat predicting no change between like cases. The others' mean misses were: HISS 0.36 eV (17%), r²SCAN 0.39 eV (18%). At the Si and Ge of a channel, its barriers counted from H₂ in the gas were on average 0.33 eV too low (21%), and its energies to free an H atom 0.48 eV too high (18%). Some of the measured barriers count from H₂ dissolved in the oxide, which could move that first error by 0.1 eV (6%) either way. Those are all in Si, SiGe, SiC or SiO₂, and no other material's, passivant's or step's energy was checked. r²SCAN's anharmonic X–H stretches were on average 2.6% from 12 measured ones, some of them on free surfaces. That failed our check, as it did no better between like cases than predicting no change. Against 10 measured levels of dangling bonds at Si and SiC under SiO₂, HSE06 was 0.58 eV off on average (28% of the gap). That failed our check, as it did no better between like cases than predicting no change. On Si its +1/0 levels were on average 0.31 eV too low (28%), and its 0/−1 levels 0.13 eV too high (12%). On SiC those of a C adatom over a second-layer C, which may not be the measured centre, were 2.01 eV too high (62%). Against 46 measured levels of main-group defects in bulk crystals, placed in the middle of such stacks' channels, HSE06 gave a value for 43, and was 0.13 eV off on average (7% of the gap). That missed our marks, but beat predicting no change between like cases. Against 24 measured levels of transition metals placed likewise, HSE06 was 0.18 eV off on average (13% of the gap). That passed our check. Against 9 measured levels in insulators, which are less surely assigned, HSE06 gave a value for 7, and was 0.54 eV off on average (8% of the insulator's calculated gap), mostly too low. That missed our marks, but beat predicting no change between like cases. Against 36 measured valence offsets at insulators, HSE06 was 0.73 eV off on average (36% of their size), mostly too low. That missed our marks, but beat predicting no change between like cases. HSE06's isotropic hyperfine couplings were a median of 22% from 9 measured ones. That missed our marks, but beat predicting no change between like cases. For monoclinic HfO₂(001) on amorphous SiO₂, the HSE06 barrier for holes from monoclinic HfO₂ into amorphous SiO₂, as a mean over its interfaces, is 0.44 eV (43%) under the median of 2 laboratories' measurements."], "members": [{"member": "2 F", "note": "At mid-gap HSE06 has the charge +2 when bare, and 0 with the passivant. Bare: In HSE06 the search found a lower electronic state for charge −2, whose energy is given without a relaxation of its own. Bare: In r²SCAN the search found a lower electronic state for charge −2, whose energy is given without a relaxation of its own. ", "HSE06": -8.99, "HISS": -9.27, "r²SCAN": -9.87}, {"member": "2 H", "note": "At mid-gap HSE06 has the charge +2 when bare, and +2 with the passivant. In HSE06's charge +4 the passivant has left the vacancy's neighbours, and bonds only to O143 and O207. That charge's energies and levels are those of the open vacancy with the passivant beside it. In HSE06's charge +3 the passivant has left the vacancy's neighbours, and bonds only to O143 and O207. That charge's energies and levels are those of the open vacancy with the passivant beside it. Bare: In HSE06 the search found a lower electronic state for charge −2, whose energy is given without a relaxation of its own. Bare: In r²SCAN the search found a lower electronic state for charge −2, whose energy is given without a relaxation of its own. With the passivant: In r²SCAN charge +4 lies 0.37 eV lower, by its relaxation alone, once the defect has moved to a site nearby, which isn't counted here.", "HSE06": -1.35, "HISS": -1.54, "r²SCAN": -1.33}, {"member": "F", "note": "At mid-gap HSE06 has the charge +2 when bare, and +1 with the passivant. Bare: In HSE06 the search found a lower electronic state for charge −2, whose energy is given without a relaxation of its own. Bare: In r²SCAN the search found a lower electronic state for charge −2, whose energy is given without a relaxation of its own. With the passivant: In HSE06 these atoms have left their sites in the clean stack, by up to 1.9 Å: in charge −1, F268. The energies and levels of such a charge include that rearrangement.", "HSE06": -5.55, "HISS": -5.71, "r²SCAN": -5.98}, {"member": "H", "note": "At mid-gap HSE06 has the charge +2 when bare, and +3 with the passivant. In HSE06's charge +3 the passivant has left the vacancy's neighbours, and bonds only to O143. The vacancy has itself moved or spread, so that charge's energies and levels include a rearrangement. In HSE06's charge +2 the passivant has left the vacancy's neighbours, and bonds only to O143. The vacancy has itself moved or spread, so that charge's energies and levels include a rearrangement. This site's other passivants may count from the higher form, so their energies needn't compare with these. Bare: In HSE06 the search found a lower electronic state for charge −2, whose energy is given without a relaxation of its own. Bare: In r²SCAN the search found a lower electronic state for charge −2, whose energy is given without a relaxation of its own. Bare: In HSE06's charge +2 and +1 the form given has rebonded, so that the defect left the site at which it was made, or spread into the glass. A level to a charge that stayed includes that rearrangement, which needn't be undone when the carrier returns. With the passivant: In HSE06 these atoms have left their sites in the clean stack, by up to 2.1 Å: in charge +3 and +2, O143; in charge −1, H268. The energies and levels of such a charge include that rearrangement. With the passivant: In charge +3 the atoms ended in different forms in HSE06 and r²SCAN, so part of their difference is one of structure. ", "r²SCAN": 0.01}, {"member": "N", "note": "At mid-gap HSE06 has the charge +2 when bare, and −1 with the passivant. In HSE06's charge +4 the passivant has left the vacancy's neighbours, and bonds only to O143. That charge's energies and levels are those of the open vacancy with the passivant beside it. Bare: In HSE06 the search found a lower electronic state for charge −2, whose energy is given without a relaxation of its own. Bare: In r²SCAN the search found a lower electronic state for charge −2, whose energy is given without a relaxation of its own. With the passivant: In HSE06 these atoms have left their sites in the clean stack, by up to 3.0 Å: in charge +5, O203; in charge +2, O143 and O234. The energies and levels of such a charge include that rearrangement. ", "HISS": 1.62, "r²SCAN": 0.1}]}, {"quantity": "the level +4/+3 with the passivant, in eV over the valence edge of monoclinic HfO₂", "methods_and_checks": ["Plane-wave PAW DFT, with waves that fade out about a cutoff of 510 eV and end at 561, the one k-point (¼, ¼, ¼) and 0.01 eV of Gaussian smearing. The meta-GGA r²SCAN and the screened hybrid HSE06 each relaxed all the atoms, at a fixed lattice. The learned potential PET-MAD proposed the forms. Each defect is in its lowest held charge, and a group such as OH is whole unless a note says otherwise. A layer's band edges are calculated apart, in the same functional on a k-mesh, and lined up by the potential at its inner atoms. They are the bulk material's, and lack a thin layer's confinement, though a monolayer's are those of the lone sheet. A crystal's have r²SCAN's shift from spin–orbit coupling, which nothing else has, and a glass's lie in the tails of its bands. Against 10 measured activation energies of H₂'s reaction with dangling bonds and of the H's loss, with zero-point terms, HSE06 was 0.35 eV off on average (16% of their size). That missed our marks, but beat predicting no change between like cases. The others' mean misses were: HISS 0.36 eV (17%), r²SCAN 0.39 eV (18%). At the Si and Ge of a channel, its barriers counted from H₂ in the gas were on average 0.33 eV too low (21%), and its energies to free an H atom 0.48 eV too high (18%). Some of the measured barriers count from H₂ dissolved in the oxide, which could move that first error by 0.1 eV (6%) either way. Those are all in Si, SiGe, SiC or SiO₂, and no other material's, passivant's or step's energy was checked. r²SCAN's anharmonic X–H stretches were on average 2.6% from 12 measured ones, some of them on free surfaces. That failed our check, as it did no better between like cases than predicting no change. Against 10 measured levels of dangling bonds at Si and SiC under SiO₂, HSE06 was 0.58 eV off on average (28% of the gap). That failed our check, as it did no better between like cases than predicting no change. On Si its +1/0 levels were on average 0.31 eV too low (28%), and its 0/−1 levels 0.13 eV too high (12%). On SiC those of a C adatom over a second-layer C, which may not be the measured centre, were 2.01 eV too high (62%). Against 46 measured levels of main-group defects in bulk crystals, placed in the middle of such stacks' channels, HSE06 gave a value for 43, and was 0.13 eV off on average (7% of the gap). That missed our marks, but beat predicting no change between like cases. Against 24 measured levels of transition metals placed likewise, HSE06 was 0.18 eV off on average (13% of the gap). That passed our check. Against 9 measured levels in insulators, which are less surely assigned, HSE06 gave a value for 7, and was 0.54 eV off on average (8% of the insulator's calculated gap), mostly too low. That missed our marks, but beat predicting no change between like cases. Against 36 measured valence offsets at insulators, HSE06 was 0.73 eV off on average (36% of their size), mostly too low. That missed our marks, but beat predicting no change between like cases. HSE06's isotropic hyperfine couplings were a median of 22% from 9 measured ones. That missed our marks, but beat predicting no change between like cases. For monoclinic HfO₂(001) on amorphous SiO₂, the HSE06 barrier for holes from monoclinic HfO₂ into amorphous SiO₂, as a mean over its interfaces, is 0.44 eV (43%) under the median of 2 laboratories' measurements."], "members": [{"member": "2 H", "note": "In HSE06 these two charges are never the lowest together. In HSE06's charge +4 the passivant has left the vacancy's neighbours, and bonds only to O143 and O207. That charge's energies and levels are those of the open vacancy with the passivant beside it. In HSE06's charge +3 the passivant has left the vacancy's neighbours, and bonds only to O143 and O207. That charge's energies and levels are those of the open vacancy with the passivant beside it. Bare: In HSE06 the search found a lower electronic state for charge −2, whose energy is given without a relaxation of its own. Bare: In r²SCAN the search found a lower electronic state for charge −2, whose energy is given without a relaxation of its own. With the passivant: In r²SCAN charge +4 lies 0.37 eV lower, by its relaxation alone, once the defect has moved to a site nearby, which isn't counted here.", "HSE06": 3.42, "HISS": 4.01, "TASK": 3.06, "r²SCAN": 2.61}, {"member": "N", "note": "In HSE06's charge +4 the passivant has left the vacancy's neighbours, and bonds only to O143. That charge's energies and levels are those of the open vacancy with the passivant beside it. Bare: In HSE06 the search found a lower electronic state for charge −2, whose energy is given without a relaxation of its own. Bare: In r²SCAN the search found a lower electronic state for charge −2, whose energy is given without a relaxation of its own. With the passivant: In HSE06 these atoms have left their sites in the clean stack, by up to 3.0 Å: in charge +5, O203; in charge +2, O143 and O234. The energies and levels of such a charge include that rearrangement. ", "HSE06": 0.87, "HISS": 1.24, "TASK": 0.22, "r²SCAN": 0.13}], "agreement": {"margin": 0.05, "HISS against HSE06": {"on_each_member's_sign": {"agree": 2, "disagree": 0}, "on_each_pair's_order": {"agree": 1, "disagree": 0}, "mean_difference": 0.48, "mean_absolute_difference_as_percent_of_the_mean_size": 22.4, "mean_absolute_difference_in_changes_between_members_as_percent_of_their_mean_size": 8.6}, "TASK against HSE06": {"on_each_member's_sign": {"agree": 2, "disagree": 0}, "on_each_pair's_order": {"agree": 1, "disagree": 0}, "mean_difference": -0.505, "mean_absolute_difference_as_percent_of_the_mean_size": 23.5, "mean_absolute_difference_in_changes_between_members_as_percent_of_their_mean_size": 11.4}, "r²SCAN against HSE06": {"on_each_member's_sign": {"agree": 2, "disagree": 0}, "on_each_pair's_order": {"agree": 1, "disagree": 0}, "mean_difference": -0.775, "mean_absolute_difference_as_percent_of_the_mean_size": 36.1, "mean_absolute_difference_in_changes_between_members_as_percent_of_their_mean_size": 2.7}}}, {"quantity": "the level +3/+2 with the passivant, in eV over the valence edge of monoclinic HfO₂", "methods_and_checks": ["Plane-wave PAW DFT, with waves that fade out about a cutoff of 510 eV and end at 561, the one k-point (¼, ¼, ¼) and 0.01 eV of Gaussian smearing. The meta-GGA r²SCAN and the screened hybrid HSE06 each relaxed all the atoms, at a fixed lattice. The learned potential PET-MAD proposed the forms. Each defect is in its lowest held charge, and a group such as OH is whole unless a note says otherwise. A layer's band edges are calculated apart, in the same functional on a k-mesh, and lined up by the potential at its inner atoms. They are the bulk material's, and lack a thin layer's confinement, though a monolayer's are those of the lone sheet. A crystal's have r²SCAN's shift from spin–orbit coupling, which nothing else has, and a glass's lie in the tails of its bands. Against 10 measured activation energies of H₂'s reaction with dangling bonds and of the H's loss, with zero-point terms, HSE06 was 0.35 eV off on average (16% of their size). That missed our marks, but beat predicting no change between like cases. The others' mean misses were: HISS 0.36 eV (17%), r²SCAN 0.39 eV (18%). At the Si and Ge of a channel, its barriers counted from H₂ in the gas were on average 0.33 eV too low (21%), and its energies to free an H atom 0.48 eV too high (18%). Some of the measured barriers count from H₂ dissolved in the oxide, which could move that first error by 0.1 eV (6%) either way. Those are all in Si, SiGe, SiC or SiO₂, and no other material's, passivant's or step's energy was checked. r²SCAN's anharmonic X–H stretches were on average 2.6% from 12 measured ones, some of them on free surfaces. That failed our check, as it did no better between like cases than predicting no change. Against 10 measured levels of dangling bonds at Si and SiC under SiO₂, HSE06 was 0.58 eV off on average (28% of the gap). That failed our check, as it did no better between like cases than predicting no change. On Si its +1/0 levels were on average 0.31 eV too low (28%), and its 0/−1 levels 0.13 eV too high (12%). On SiC those of a C adatom over a second-layer C, which may not be the measured centre, were 2.01 eV too high (62%). Against 46 measured levels of main-group defects in bulk crystals, placed in the middle of such stacks' channels, HSE06 gave a value for 43, and was 0.13 eV off on average (7% of the gap). That missed our marks, but beat predicting no change between like cases. Against 24 measured levels of transition metals placed likewise, HSE06 was 0.18 eV off on average (13% of the gap). That passed our check. Against 9 measured levels in insulators, which are less surely assigned, HSE06 gave a value for 7, and was 0.54 eV off on average (8% of the insulator's calculated gap), mostly too low. That missed our marks, but beat predicting no change between like cases. Against 36 measured valence offsets at insulators, HSE06 was 0.73 eV off on average (36% of their size), mostly too low. That missed our marks, but beat predicting no change between like cases. HSE06's isotropic hyperfine couplings were a median of 22% from 9 measured ones. That missed our marks, but beat predicting no change between like cases. For monoclinic HfO₂(001) on amorphous SiO₂, the HSE06 barrier for holes from monoclinic HfO₂ into amorphous SiO₂, as a mean over its interfaces, is 0.44 eV (43%) under the median of 2 laboratories' measurements."], "members": [{"member": "2 H", "note": "In HSE06 these two charges are never the lowest together. In HSE06's charge +4 the passivant has left the vacancy's neighbours, and bonds only to O143 and O207. That charge's energies and levels are those of the open vacancy with the passivant beside it. In HSE06's charge +3 the passivant has left the vacancy's neighbours, and bonds only to O143 and O207. That charge's energies and levels are those of the open vacancy with the passivant beside it. Bare: In HSE06 the search found a lower electronic state for charge −2, whose energy is given without a relaxation of its own. Bare: In r²SCAN the search found a lower electronic state for charge −2, whose energy is given without a relaxation of its own. With the passivant: In r²SCAN charge +4 lies 0.37 eV lower, by its relaxation alone, once the defect has moved to a site nearby, which isn't counted here.", "HSE06": 1.64, "HISS": 2.16, "TASK": 0.91, "r²SCAN": 0.8}, {"member": "H", "note": "In HSE06 these two charges are never the lowest together. In HSE06's charge +3 the passivant has left the vacancy's neighbours, and bonds only to O143. The vacancy has itself moved or spread, so that charge's energies and levels include a rearrangement. In HSE06's charge +2 the passivant has left the vacancy's neighbours, and bonds only to O143. The vacancy has itself moved or spread, so that charge's energies and levels include a rearrangement. This site's other passivants may count from the higher form, so their energies needn't compare with these. Bare: In HSE06 the search found a lower electronic state for charge −2, whose energy is given without a relaxation of its own. Bare: In r²SCAN the search found a lower electronic state for charge −2, whose energy is given without a relaxation of its own. Bare: In HSE06's charge +2 and +1 the form given has rebonded, so that the defect left the site at which it was made, or spread into the glass. A level to a charge that stayed includes that rearrangement, which needn't be undone when the carrier returns. With the passivant: In HSE06 these atoms have left their sites in the clean stack, by up to 2.1 Å: in charge +3 and +2, O143; in charge −1, H268. The energies and levels of such a charge include that rearrangement. With the passivant: In charge +3 the atoms ended in different forms in HSE06 and r²SCAN, so part of their difference is one of structure. ", "HSE06": 3.85, "HISS": 4.43, "TASK": 3.28, "r²SCAN": 3.07}, {"member": "N", "note": "In HSE06's charge +4 the passivant has left the vacancy's neighbours, and bonds only to O143. That charge's energies and levels are those of the open vacancy with the passivant beside it. Bare: In HSE06 the search found a lower electronic state for charge −2, whose energy is given without a relaxation of its own. Bare: In r²SCAN the search found a lower electronic state for charge −2, whose energy is given without a relaxation of its own. With the passivant: In HSE06 these atoms have left their sites in the clean stack, by up to 3.0 Å: in charge +5, O203; in charge +2, O143 and O234. The energies and levels of such a charge include that rearrangement. ", "HSE06": 1.7, "HISS": 2.29, "TASK": 1.09, "r²SCAN": 0.89}], "agreement": {"margin": 0.05, "HISS against HSE06": {"on_each_member's_sign": {"agree": 3, "disagree": 0}, "on_each_pair's_order": {"agree": 3, "disagree": 0}, "mean_difference": 0.563, "mean_absolute_difference_as_percent_of_the_mean_size": 23.5, "mean_absolute_difference_in_changes_between_members_as_percent_of_their_mean_size": 3.2}, "TASK against HSE06": {"on_each_member's_sign": {"agree": 3, "disagree": 0}, "on_each_pair's_order": {"agree": 3, "disagree": 0}, "mean_difference": -0.637, "mean_absolute_difference_as_percent_of_the_mean_size": 26.6, "mean_absolute_difference_in_changes_between_members_as_percent_of_their_mean_size": 7.2}, "r²SCAN against HSE06": {"on_each_member's_sign": {"agree": 3, "disagree": 0}, "on_each_pair's_order": {"agree": 3, "disagree": 0}, "mean_difference": -0.81, "mean_absolute_difference_as_percent_of_the_mean_size": 33.8, "mean_absolute_difference_in_changes_between_members_as_percent_of_their_mean_size": 2.7}}}, {"quantity": "the level +2/+1 with the passivant, in eV over the valence edge of monoclinic HfO₂", "methods_and_checks": ["Plane-wave PAW DFT, with waves that fade out about a cutoff of 510 eV and end at 561, the one k-point (¼, ¼, ¼) and 0.01 eV of Gaussian smearing. The meta-GGA r²SCAN and the screened hybrid HSE06 each relaxed all the atoms, at a fixed lattice. The learned potential PET-MAD proposed the forms. Each defect is in its lowest held charge, and a group such as OH is whole unless a note says otherwise. A layer's band edges are calculated apart, in the same functional on a k-mesh, and lined up by the potential at its inner atoms. They are the bulk material's, and lack a thin layer's confinement, though a monolayer's are those of the lone sheet. A crystal's have r²SCAN's shift from spin–orbit coupling, which nothing else has, and a glass's lie in the tails of its bands. Against 10 measured activation energies of H₂'s reaction with dangling bonds and of the H's loss, with zero-point terms, HSE06 was 0.35 eV off on average (16% of their size). That missed our marks, but beat predicting no change between like cases. The others' mean misses were: HISS 0.36 eV (17%), r²SCAN 0.39 eV (18%). At the Si and Ge of a channel, its barriers counted from H₂ in the gas were on average 0.33 eV too low (21%), and its energies to free an H atom 0.48 eV too high (18%). Some of the measured barriers count from H₂ dissolved in the oxide, which could move that first error by 0.1 eV (6%) either way. Those are all in Si, SiGe, SiC or SiO₂, and no other material's, passivant's or step's energy was checked. r²SCAN's anharmonic X–H stretches were on average 2.6% from 12 measured ones, some of them on free surfaces. That failed our check, as it did no better between like cases than predicting no change. Against 10 measured levels of dangling bonds at Si and SiC under SiO₂, HSE06 was 0.58 eV off on average (28% of the gap). That failed our check, as it did no better between like cases than predicting no change. On Si its +1/0 levels were on average 0.31 eV too low (28%), and its 0/−1 levels 0.13 eV too high (12%). On SiC those of a C adatom over a second-layer C, which may not be the measured centre, were 2.01 eV too high (62%). Against 46 measured levels of main-group defects in bulk crystals, placed in the middle of such stacks' channels, HSE06 gave a value for 43, and was 0.13 eV off on average (7% of the gap). That missed our marks, but beat predicting no change between like cases. Against 24 measured levels of transition metals placed likewise, HSE06 was 0.18 eV off on average (13% of the gap). That passed our check. Against 9 measured levels in insulators, which are less surely assigned, HSE06 gave a value for 7, and was 0.54 eV off on average (8% of the insulator's calculated gap), mostly too low. That missed our marks, but beat predicting no change between like cases. Against 36 measured valence offsets at insulators, HSE06 was 0.73 eV off on average (36% of their size), mostly too low. That missed our marks, but beat predicting no change between like cases. HSE06's isotropic hyperfine couplings were a median of 22% from 9 measured ones. That missed our marks, but beat predicting no change between like cases. For monoclinic HfO₂(001) on amorphous SiO₂, the HSE06 barrier for holes from monoclinic HfO₂ into amorphous SiO₂, as a mean over its interfaces, is 0.44 eV (43%) under the median of 2 laboratories' measurements."], "members": [{"member": "2 H", "note": "In HSE06 these two charges are never the lowest together. In HSE06's charge +4 the passivant has left the vacancy's neighbours, and bonds only to O143 and O207. That charge's energies and levels are those of the open vacancy with the passivant beside it. In HSE06's charge +3 the passivant has left the vacancy's neighbours, and bonds only to O143 and O207. That charge's energies and levels are those of the open vacancy with the passivant beside it. Bare: In HSE06 the search found a lower electronic state for charge −2, whose energy is given without a relaxation of its own. Bare: In r²SCAN the search found a lower electronic state for charge −2, whose energy is given without a relaxation of its own. With the passivant: In r²SCAN charge +4 lies 0.37 eV lower, by its relaxation alone, once the defect has moved to a site nearby, which isn't counted here.", "HSE06": 4.48, "HISS": 5.1, "TASK": 4.19, "r²SCAN": 3.68}, {"member": "H", "note": "In HSE06 these two charges are never the lowest together. In HSE06's charge +3 the passivant has left the vacancy's neighbours, and bonds only to O143. The vacancy has itself moved or spread, so that charge's energies and levels include a rearrangement. In HSE06's charge +2 the passivant has left the vacancy's neighbours, and bonds only to O143. The vacancy has itself moved or spread, so that charge's energies and levels include a rearrangement. This site's other passivants may count from the higher form, so their energies needn't compare with these. Bare: In HSE06 the search found a lower electronic state for charge −2, whose energy is given without a relaxation of its own. Bare: In r²SCAN the search found a lower electronic state for charge −2, whose energy is given without a relaxation of its own. Bare: In HSE06's charge +2 and +1 the form given has rebonded, so that the defect left the site at which it was made, or spread into the glass. A level to a charge that stayed includes that rearrangement, which needn't be undone when the carrier returns. With the passivant: In HSE06 these atoms have left their sites in the clean stack, by up to 2.1 Å: in charge +3 and +2, O143; in charge −1, H268. The energies and levels of such a charge include that rearrangement. With the passivant: In charge +3 the atoms ended in different forms in HSE06 and r²SCAN, so part of their difference is one of structure. ", "HSE06": 2.17, "HISS": 2.77, "TASK": 1.23, "r²SCAN": 1.35}, {"member": "N", "note": "In HSE06's charge +4 the passivant has left the vacancy's neighbours, and bonds only to O143. That charge's energies and levels are those of the open vacancy with the passivant beside it. Bare: In HSE06 the search found a lower electronic state for charge −2, whose energy is given without a relaxation of its own. Bare: In r²SCAN the search found a lower electronic state for charge −2, whose energy is given without a relaxation of its own. With the passivant: In HSE06 these atoms have left their sites in the clean stack, by up to 3.0 Å: in charge +5, O203; in charge +2, O143 and O234. The energies and levels of such a charge include that rearrangement. ", "HSE06": 2.46, "HISS": 3.14, "TASK": 1.75, "r²SCAN": 1.66}], "agreement": {"margin": 0.05, "HISS against HSE06": {"on_each_member's_sign": {"agree": 3, "disagree": 0}, "on_each_pair's_order": {"agree": 3, "disagree": 0}, "mean_difference": 0.633, "mean_absolute_difference_as_percent_of_the_mean_size": 20.9, "mean_absolute_difference_in_changes_between_members_as_percent_of_their_mean_size": 3.5}, "TASK against HSE06": {"on_each_member's_sign": {"agree": 3, "disagree": 0}, "on_each_pair's_order": {"agree": 3, "disagree": 0}, "mean_difference": -0.647, "mean_absolute_difference_as_percent_of_the_mean_size": 21.3, "mean_absolute_difference_in_changes_between_members_as_percent_of_their_mean_size": 28.1}, "r²SCAN against HSE06": {"on_each_member's_sign": {"agree": 3, "disagree": 0}, "on_each_pair's_order": {"agree": 3, "disagree": 0}, "mean_difference": -0.807, "mean_absolute_difference_as_percent_of_the_mean_size": 26.6, "mean_absolute_difference_in_changes_between_members_as_percent_of_their_mean_size": 0.9}}}, {"quantity": "the level +1/0 with the passivant, in eV over the valence edge of monoclinic HfO₂", "methods_and_checks": ["Plane-wave PAW DFT, with waves that fade out about a cutoff of 510 eV and end at 561, the one k-point (¼, ¼, ¼) and 0.01 eV of Gaussian smearing. The meta-GGA r²SCAN and the screened hybrid HSE06 each relaxed all the atoms, at a fixed lattice. The learned potential PET-MAD proposed the forms. Each defect is in its lowest held charge, and a group such as OH is whole unless a note says otherwise. A layer's band edges are calculated apart, in the same functional on a k-mesh, and lined up by the potential at its inner atoms. They are the bulk material's, and lack a thin layer's confinement, though a monolayer's are those of the lone sheet. A crystal's have r²SCAN's shift from spin–orbit coupling, which nothing else has, and a glass's lie in the tails of its bands. Against 10 measured activation energies of H₂'s reaction with dangling bonds and of the H's loss, with zero-point terms, HSE06 was 0.35 eV off on average (16% of their size). That missed our marks, but beat predicting no change between like cases. The others' mean misses were: HISS 0.36 eV (17%), r²SCAN 0.39 eV (18%). At the Si and Ge of a channel, its barriers counted from H₂ in the gas were on average 0.33 eV too low (21%), and its energies to free an H atom 0.48 eV too high (18%). Some of the measured barriers count from H₂ dissolved in the oxide, which could move that first error by 0.1 eV (6%) either way. Those are all in Si, SiGe, SiC or SiO₂, and no other material's, passivant's or step's energy was checked. r²SCAN's anharmonic X–H stretches were on average 2.6% from 12 measured ones, some of them on free surfaces. That failed our check, as it did no better between like cases than predicting no change. Against 10 measured levels of dangling bonds at Si and SiC under SiO₂, HSE06 was 0.58 eV off on average (28% of the gap). That failed our check, as it did no better between like cases than predicting no change. On Si its +1/0 levels were on average 0.31 eV too low (28%), and its 0/−1 levels 0.13 eV too high (12%). On SiC those of a C adatom over a second-layer C, which may not be the measured centre, were 2.01 eV too high (62%). Against 46 measured levels of main-group defects in bulk crystals, placed in the middle of such stacks' channels, HSE06 gave a value for 43, and was 0.13 eV off on average (7% of the gap). That missed our marks, but beat predicting no change between like cases. Against 24 measured levels of transition metals placed likewise, HSE06 was 0.18 eV off on average (13% of the gap). That passed our check. Against 9 measured levels in insulators, which are less surely assigned, HSE06 gave a value for 7, and was 0.54 eV off on average (8% of the insulator's calculated gap), mostly too low. That missed our marks, but beat predicting no change between like cases. Against 36 measured valence offsets at insulators, HSE06 was 0.73 eV off on average (36% of their size), mostly too low. That missed our marks, but beat predicting no change between like cases. HSE06's isotropic hyperfine couplings were a median of 22% from 9 measured ones. That missed our marks, but beat predicting no change between like cases. For monoclinic HfO₂(001) on amorphous SiO₂, the HSE06 barrier for holes from monoclinic HfO₂ into amorphous SiO₂, as a mean over its interfaces, is 0.44 eV (43%) under the median of 2 laboratories' measurements."], "members": [{"member": "2 H", "note": "In HSE06 these two charges are never the lowest together. In HSE06's charge +4 the passivant has left the vacancy's neighbours, and bonds only to O143 and O207. That charge's energies and levels are those of the open vacancy with the passivant beside it. In HSE06's charge +3 the passivant has left the vacancy's neighbours, and bonds only to O143 and O207. That charge's energies and levels are those of the open vacancy with the passivant beside it. Bare: In HSE06 the search found a lower electronic state for charge −2, whose energy is given without a relaxation of its own. Bare: In r²SCAN the search found a lower electronic state for charge −2, whose energy is given without a relaxation of its own. With the passivant: In r²SCAN charge +4 lies 0.37 eV lower, by its relaxation alone, once the defect has moved to a site nearby, which isn't counted here.", "HSE06": 2.68, "HISS": 3.29, "TASK": 2.04, "r²SCAN": 1.86}, {"member": "F", "note": "Bare: In HSE06 the search found a lower electronic state for charge −2, whose energy is given without a relaxation of its own. Bare: In r²SCAN the search found a lower electronic state for charge −2, whose energy is given without a relaxation of its own. With the passivant: In HSE06 these atoms have left their sites in the clean stack, by up to 1.9 Å: in charge −1, F268. The energies and levels of such a charge include that rearrangement.", "HSE06": 5.14, "HISS": 5.78, "TASK": 4.89, "r²SCAN": 4.32}, {"member": "H", "note": "In HSE06's charge +3 the passivant has left the vacancy's neighbours, and bonds only to O143. The vacancy has itself moved or spread, so that charge's energies and levels include a rearrangement. In HSE06's charge +2 the passivant has left the vacancy's neighbours, and bonds only to O143. The vacancy has itself moved or spread, so that charge's energies and levels include a rearrangement. This site's other passivants may count from the higher form, so their energies needn't compare with these. Bare: In HSE06 the search found a lower electronic state for charge −2, whose energy is given without a relaxation of its own. Bare: In r²SCAN the search found a lower electronic state for charge −2, whose energy is given without a relaxation of its own. Bare: In HSE06's charge +2 and +1 the form given has rebonded, so that the defect left the site at which it was made, or spread into the glass. A level to a charge that stayed includes that rearrangement, which needn't be undone when the carrier returns. With the passivant: In HSE06 these atoms have left their sites in the clean stack, by up to 2.1 Å: in charge +3 and +2, O143; in charge −1, H268. The energies and levels of such a charge include that rearrangement. With the passivant: In charge +3 the atoms ended in different forms in HSE06 and r²SCAN, so part of their difference is one of structure. ", "HSE06": 4.93, "HISS": 5.57, "TASK": 4.62, "r²SCAN": 4.12}, {"member": "N", "note": "In HSE06 these two charges are never the lowest together. In HSE06's charge +4 the passivant has left the vacancy's neighbours, and bonds only to O143. That charge's energies and levels are those of the open vacancy with the passivant beside it. Bare: In HSE06 the search found a lower electronic state for charge −2, whose energy is given without a relaxation of its own. Bare: In r²SCAN the search found a lower electronic state for charge −2, whose energy is given without a relaxation of its own. With the passivant: In HSE06 these atoms have left their sites in the clean stack, by up to 3.0 Å: in charge +5, O203; in charge +2, O143 and O234. The energies and levels of such a charge include that rearrangement. ", "HSE06": 2.65, "HISS": 3.07, "TASK": 1.97, "r²SCAN": 1.77}], "agreement": {"margin": 0.05, "HISS against HSE06": {"on_each_member's_sign": {"agree": 4, "disagree": 0}, "on_each_pair's_order": {"agree": 5, "disagree": 0, "too_close_to_tell": 1}, "mean_difference": 0.578, "mean_absolute_difference_as_percent_of_the_mean_size": 15.0, "mean_absolute_difference_in_changes_between_members_as_percent_of_their_mean_size": 7.1}, "TASK against HSE06": {"on_each_member's_sign": {"agree": 4, "disagree": 0}, "on_each_pair's_order": {"agree": 5, "disagree": 0, "too_close_to_tell": 1}, "mean_difference": -0.47, "mean_absolute_difference_as_percent_of_the_mean_size": 12.2, "mean_absolute_difference_in_changes_between_members_as_percent_of_their_mean_size": 16.7}, "r²SCAN against HSE06": {"on_each_member's_sign": {"agree": 4, "disagree": 0}, "on_each_pair's_order": {"agree": 5, "disagree": 0, "too_close_to_tell": 1}, "mean_difference": -0.832, "mean_absolute_difference_as_percent_of_the_mean_size": 21.6, "mean_absolute_difference_in_changes_between_members_as_percent_of_their_mean_size": 2.2}}}, {"quantity": "the level 0/−1 with the passivant, in eV over the valence edge of monoclinic HfO₂", "methods_and_checks": ["Plane-wave PAW DFT, with waves that fade out about a cutoff of 510 eV and end at 561, the one k-point (¼, ¼, ¼) and 0.01 eV of Gaussian smearing. The meta-GGA r²SCAN and the screened hybrid HSE06 each relaxed all the atoms, at a fixed lattice. The learned potential PET-MAD proposed the forms. Each defect is in its lowest held charge, and a group such as OH is whole unless a note says otherwise. A layer's band edges are calculated apart, in the same functional on a k-mesh, and lined up by the potential at its inner atoms. They are the bulk material's, and lack a thin layer's confinement, though a monolayer's are those of the lone sheet. A crystal's have r²SCAN's shift from spin–orbit coupling, which nothing else has, and a glass's lie in the tails of its bands. Against 10 measured activation energies of H₂'s reaction with dangling bonds and of the H's loss, with zero-point terms, HSE06 was 0.35 eV off on average (16% of their size). That missed our marks, but beat predicting no change between like cases. The others' mean misses were: HISS 0.36 eV (17%), r²SCAN 0.39 eV (18%). At the Si and Ge of a channel, its barriers counted from H₂ in the gas were on average 0.33 eV too low (21%), and its energies to free an H atom 0.48 eV too high (18%). Some of the measured barriers count from H₂ dissolved in the oxide, which could move that first error by 0.1 eV (6%) either way. Those are all in Si, SiGe, SiC or SiO₂, and no other material's, passivant's or step's energy was checked. r²SCAN's anharmonic X–H stretches were on average 2.6% from 12 measured ones, some of them on free surfaces. That failed our check, as it did no better between like cases than predicting no change. Against 10 measured levels of dangling bonds at Si and SiC under SiO₂, HSE06 was 0.58 eV off on average (28% of the gap). That failed our check, as it did no better between like cases than predicting no change. On Si its +1/0 levels were on average 0.31 eV too low (28%), and its 0/−1 levels 0.13 eV too high (12%). On SiC those of a C adatom over a second-layer C, which may not be the measured centre, were 2.01 eV too high (62%). Against 46 measured levels of main-group defects in bulk crystals, placed in the middle of such stacks' channels, HSE06 gave a value for 43, and was 0.13 eV off on average (7% of the gap). That missed our marks, but beat predicting no change between like cases. Against 24 measured levels of transition metals placed likewise, HSE06 was 0.18 eV off on average (13% of the gap). That passed our check. Against 9 measured levels in insulators, which are less surely assigned, HSE06 gave a value for 7, and was 0.54 eV off on average (8% of the insulator's calculated gap), mostly too low. That missed our marks, but beat predicting no change between like cases. Against 36 measured valence offsets at insulators, HSE06 was 0.73 eV off on average (36% of their size), mostly too low. That missed our marks, but beat predicting no change between like cases. HSE06's isotropic hyperfine couplings were a median of 22% from 9 measured ones. That missed our marks, but beat predicting no change between like cases. For monoclinic HfO₂(001) on amorphous SiO₂, the HSE06 barrier for holes from monoclinic HfO₂ into amorphous SiO₂, as a mean over its interfaces, is 0.44 eV (43%) under the median of 2 laboratories' measurements."], "members": [{"member": "2 H", "note": "In HSE06 these two charges are never the lowest together. In HSE06's charge +4 the passivant has left the vacancy's neighbours, and bonds only to O143 and O207. That charge's energies and levels are those of the open vacancy with the passivant beside it. In HSE06's charge +3 the passivant has left the vacancy's neighbours, and bonds only to O143 and O207. That charge's energies and levels are those of the open vacancy with the passivant beside it. Bare: In HSE06 the search found a lower electronic state for charge −2, whose energy is given without a relaxation of its own. Bare: In r²SCAN the search found a lower electronic state for charge −2, whose energy is given without a relaxation of its own. With the passivant: In r²SCAN charge +4 lies 0.37 eV lower, by its relaxation alone, once the defect has moved to a site nearby, which isn't counted here.", "HSE06": 5.51, "HISS": 6.28, "TASK": 5.25, "r²SCAN": 4.66}, {"member": "F", "note": "Bare: In HSE06 the search found a lower electronic state for charge −2, whose energy is given without a relaxation of its own. Bare: In r²SCAN the search found a lower electronic state for charge −2, whose energy is given without a relaxation of its own. With the passivant: In HSE06 these atoms have left their sites in the clean stack, by up to 1.9 Å: in charge −1, F268. The energies and levels of such a charge include that rearrangement.", "HSE06": 5.24, "HISS": 5.91, "TASK": 5.05, "r²SCAN": 4.48}, {"member": "H", "note": "In HSE06's charge +3 the passivant has left the vacancy's neighbours, and bonds only to O143. The vacancy has itself moved or spread, so that charge's energies and levels include a rearrangement. In HSE06's charge +2 the passivant has left the vacancy's neighbours, and bonds only to O143. The vacancy has itself moved or spread, so that charge's energies and levels include a rearrangement. This site's other passivants may count from the higher form, so their energies needn't compare with these. Bare: In HSE06 the search found a lower electronic state for charge −2, whose energy is given without a relaxation of its own. Bare: In r²SCAN the search found a lower electronic state for charge −2, whose energy is given without a relaxation of its own. Bare: In HSE06's charge +2 and +1 the form given has rebonded, so that the defect left the site at which it was made, or spread into the glass. A level to a charge that stayed includes that rearrangement, which needn't be undone when the carrier returns. With the passivant: In HSE06 these atoms have left their sites in the clean stack, by up to 2.1 Å: in charge +3 and +2, O143; in charge −1, H268. The energies and levels of such a charge include that rearrangement. With the passivant: In charge +3 the atoms ended in different forms in HSE06 and r²SCAN, so part of their difference is one of structure. ", "HSE06": 5.03, "HISS": 5.72, "TASK": 4.77, "r²SCAN": 4.3}, {"member": "N", "note": "In HSE06 these two charges are never the lowest together. In HSE06's charge +4 the passivant has left the vacancy's neighbours, and bonds only to O143. That charge's energies and levels are those of the open vacancy with the passivant beside it. Bare: In HSE06 the search found a lower electronic state for charge −2, whose energy is given without a relaxation of its own. Bare: In r²SCAN the search found a lower electronic state for charge −2, whose energy is given without a relaxation of its own. With the passivant: In HSE06 these atoms have left their sites in the clean stack, by up to 3.0 Å: in charge +5, O203; in charge +2, O143 and O234. The energies and levels of such a charge include that rearrangement. ", "HSE06": 2.48, "HISS": 3.25, "TASK": 1.71, "r²SCAN": 1.74}], "agreement": {"margin": 0.05, "HISS against HSE06": {"on_each_member's_sign": {"agree": 4, "disagree": 0}, "on_each_pair's_order": {"agree": 6, "disagree": 0}, "mean_difference": 0.725, "mean_absolute_difference_as_percent_of_the_mean_size": 15.9, "mean_absolute_difference_in_changes_between_members_as_percent_of_their_mean_size": 4.1}, "TASK against HSE06": {"on_each_member's_sign": {"agree": 4, "disagree": 0}, "on_each_pair's_order": {"agree": 6, "disagree": 0}, "mean_difference": -0.37, "mean_absolute_difference_as_percent_of_the_mean_size": 8.1, "mean_absolute_difference_in_changes_between_members_as_percent_of_their_mean_size": 18.7}, "r²SCAN against HSE06": {"on_each_member's_sign": {"agree": 4, "disagree": 0}, "on_each_pair's_order": {"agree": 6, "disagree": 0}, "mean_difference": -0.77, "mean_absolute_difference_as_percent_of_the_mean_size": 16.9, "mean_absolute_difference_in_changes_between_members_as_percent_of_their_mean_size": 4.1}}}]}